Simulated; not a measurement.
{"formula": "EuPt2H6", "space_group": "P4/mmm", "property": "orbital make-up of the electronic states", "method": {"name": "r²SCAN, with Löwdin's projections of the states", "program": "our DFT code", "known_error": "In our tests on 61 crystals, our DFT code and VASP agreed within 0.05 eV on a centre and 1 point on a share nine times in ten, but another choice of orbitals often changes a share by 10 to 60% of itself, and typically moves a centre by 0.1 eV, or by 0.3 for an early metal's d and 0.7 for a metal's p."}, "notes": ["Our DFT code projects the states on free atoms' orbitals, made orthogonal by Löwdin's method, and our own script averages over energy, so counts and shares are approximate.", "A shell's centre is the mean energy of the middle 80% of its filled states, over all its element's atoms, and its marks are the means around their 10% and 90% points. Its count includes its share of the bonds, so a formally empty shell has one too.", "Energies are from the Fermi level, and states are counted down to −12 eV, or −17 for Eu 5d. A shell may have gaps between its marks, so its centre is a mean and needn't be a level. Weight in a distant band can pull a mark far out, and the centre too.", "Densities of states are of both spins, and are converged to about 5%, except beside narrow peaks and in dips. Those at the Fermi level are averaged over about 0.1 eV, so beside a steep edge they take in its tail.", "The rest of the states lies in shells that aren't named, such as most elements' outer s, or in no orbital, as between the atoms. Most metals' empty p shells aren't projected on, so their neighbours' counts and shares take in part of that weight.", "The d shell of Eu is wide enough to take in part of the neighbours' states, so its weight in the filled states and at the Fermi level can be too high.", "These states are calculated without spin–orbit coupling, which would split Eu 4f and Pt 5d.", "The remaining notes are on the crystal's structure and ground state.", "r²SCAN puts Eu's filled 4f levels too high, which narrows the gap of a compound of divalent Eu or closes it, and its volume can be 5% too small.", "r²SCAN can choose the wrong magnetic order in a metal."], "values": {"filled_shells": {"Eu 5d": {"electrons_per_atom": 1.6, "centre_eV": -4.99, "lower_mark_eV": -8.3, "upper_mark_eV": -1.0}, "Eu 4f": {"electrons_per_atom": 6.8, "centre_eV": -0.24, "lower_mark_eV": -0.4, "upper_mark_eV": -0.1}, "Pt 5d": {"electrons_per_atom": 8.9, "centre_eV": -3.88, "lower_mark_eV": -7.1, "upper_mark_eV": -2.2}, "H 1s": {"electrons_per_atom": 1.1, "centre_eV": -6.17, "lower_mark_eV": -8.5, "upper_mark_eV": -2.2}}, "states_at_the_fermi_level_per_eV_per_atom": 0.27, "mean_states_per_eV_per_atom_in_ranges_from_the_fermi_level": {"−1.5 to 0 eV": 0.64, "−0.3 to 0 eV": 2.24, "0 to 0.3 eV": 0.2, "0 to 1.5 eV": 0.14}, "shares_at_the_fermi_level_percent": {"Eu 4f": 64, "Pt 5d": 14, "H 1s": 11, "Eu 5d": 6, "the rest": 4}, "states_at_the_fermi_level_per_eV_per_atom_of_its_element": {"Eu 5d": 0.16, "Eu 4f": 1.57, "Pt 5d": 0.18, "H 1s": 0.046}}, "structure": {"cell": {"a": 3.666, "c": 7.076}, "sites": [["Eu", "1a", 0, 0, 0], ["Pt", "2h", 0.5, 0.5, 0.2579], ["H", "1c", 0.5, 0.5, 0], ["H", "1d", 0.5, 0.5, 0.5], ["H", "4i", 0, 0.5, 0.2646]], "relaxed_in": "r²SCAN", "starting_structure": "a calculated one, made by putting other elements into a structure from the Materials Project or the Crystallography Open Database and relaxing it with the learned potential PET-OMat"}, "ground_state": {"method": "r²SCAN", "program": "our DFT code", "energy_above_hull_meV_per_atom": 61, "magnetic_order": "antiferromagnetic"}, "notes_on_the_results": {"notes": ["Within 1.5 eV of the Fermi level the density of states, per eV and atom and averaged over about 0.1 eV, is highest (3.17) at −0.25 eV. It stays above half of that from −0.33 to −0.12 eV. Within 1.5 eV of the Fermi level it is lowest (0.093) at +1.15 eV.", "The remaining notes are on the crystal's structure and ground state.", "Spin–orbit coupling takes the ground state's density of states at the Fermi level from 0.27 to 0.34 per eV per atom."]}, "run_times": {"this_property": ["Our DFT code, r²SCAN single point with density of states (18 atoms, 7×7×7 k-mesh, 14×14×14 k-mesh for the density of states, spin-polarised): 22 s on 16 vCPUs (AMD EPYC)."]}}